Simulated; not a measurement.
{"formula": "BaZrS3", "space_group": "Pnma", "property": "relaxed structure and ground state", "method": {"name": "optB86b-vdW", "program": "VASP 6.6.1", "in_general": "The crystal is relaxed with density functional theory in VASP, a plane-wave PAW code, using optB86b-vdW, a nonlocal van der Waals functional, with spin. DFT starts from a learned potential's guess (PET-MAD or PET-OMat) where that lies near the starting structure, and from the starting structure too where the guess goes far. A few collinear magnetic orders are tried wherever a moment survives, and the relaxation keeps the starting symmetry unless such an order lowers it. All this is at 0 K, for perfectly ordered crystals, without zero-point energy, spin–orbit coupling or a Hubbard U. VASP gives the energies, forces and stresses, and our own optimiser moves the atoms and the cell, with the stress corrected for the finite cutoff."}, "values": {"volume_Å3_per_atom": 24.72, "density_g_per_cm3": 4.36, "formation_energy_eV_per_atom": -1.98, "band_gap_eV": 1.03, "least_direct_gap_eV": 1.03, "magnetic_order": "none"}, "structure": {"cell": {"a": 7.102, "b": 9.974, "c": 6.981}, "sites": [["Ba", "4c", 0.0516, 0.25, 0.4887], ["Zr", "4a", 0, 0, 0], ["S", "4c", 0.4948, 0.25, 0.5663], ["S", "8d", 0.2084, 0.5345, 0.7082]], "relaxed_in": "optB86b-vdW", "starting_structure": "a calculated one from the Materials Project", "before_relaxation": {"space_group": "Pnma", "cell": {"a": 7.134, "b": 10.042, "c": 7.064}, "sites": [["Ba", "4c", 0.043, 0.25, 0.4912], ["Zr", "4a", 0, 0, 0], ["S", "4c", 0.4942, 0.25, 0.5609], ["S", "8d", 0.2133, 0.5318, 0.7134]]}}, "notes_on_the_results": {"notes": ["Relaxed BaZrS₃: space group Pnma, 20 atoms in the primitive cell, 24.72 Å³ per atom, 4.36 g/cm³", "Neighbours: Ba has 10 S (8 at 3.13 to 3.41 and 2 at 3.89 to 3.99 Å) [2 more S at 4.30 Å]. Zr has 6 S (4 at 2.54 and 2 at 2.55 Å) [ZrS₆ octahedron]. S1 has 2 Zr at 2.54 Å (159° apart) and 4 Ba (2 at 3.13 to 3.19 and 2 at 3.89 to 3.99 Å). S2 has 2 Zr at 2.54 and 2.55 Å (156° apart) and 3 Ba (1 at 3.15, 1 at 3.37 and 1 at 3.41 Å).", "Formation energy: −1.980 eV per atom, from bcc Ba (space group Im-3m), hcp Zr (space group P6_3/mmc) and orthorhombic S₈ (space group Fddd).", "Magnetism: no moments survive from a start with parallel spins.", "Band gap (optB86b-vdW): 1.03 eV, direct, at Γ."]}, "run_times": {"this_calculation": ["VASP, optB86b-vdW single point, 2 runs (20 atoms): 1.8 min (36 k-points) and 1.8 min (18 k-points, spin-polarised, light settings) on 32 vCPUs (AMD EPYC).", "The learned potential PET-OMat, finite-difference Hessian to precondition DFT's relaxation (20 atoms): 8 s on 4 vCPUs (Intel Xeon).", "VASP, optB86b-vdW relaxation (20 atoms, 18 k-points, 3 steps): 3.8 min on 32 vCPUs (Intel Xeon).", "VASP, optB86b-vdW single point with band energies (20 atoms, 24 k-points, bands at 92 k-points): 5.2 min on 32 vCPUs (AMD EPYC).", "Together these used 6.6 vCPU-hours."]}}